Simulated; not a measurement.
{"formula": "TaFe2", "space_group": "P6_3/mmc", "property": "dilute substitutional solute", "of": {"solute": "Al"}, "method": {"name": "r²SCAN supercell, relaxed in a fixed cell and corrected for its strain", "program": "dft", "known_error": "In pure non-magnetic metals, plain r²SCAN missed 22 measured heats of solution by 0.13 eV on average and up to 0.5, 32 changes of volume by 0.6 Å³ and up to 3.8, with transition metals' the worst, and 18 bindings with a vacancy by 0.07 eV and up to 0.2, and all three heats at saturation were 0.3 to 0.7 eV too high; no compound was checked; no magnet was checked in this functional."}, "notes": ["One atom of Al took the place of one of Fe or Ta in a ferromagnetic supercell of 48 atoms that repeats every 9.3 Å, and the atoms were relaxed in the fixed cell. Each of three unlike sites was calculated.", "An element's sites are numbered in the order in which the structure lists them.", "The values leave out spin–orbit coupling.", "The remaining notes are on the crystal's structure and ground state.", "r²SCAN can give a metal moments that are too large, or that the real one lacks, and can choose the wrong order."], "values": {"replaces": "Fe", "site": ["Fe", "2a", 0, 0, 0], "heat_of_solution_from_its_element_eV": -0.86, "chemical_potential_of_the_replaced_atom_for_that_heat_from_its_element_eV": -0.05, "heat_of_solution_at_saturation_eV": 0.13, "change_of_volume_Å3_per_solute_atom": 0.3}, "structure": {"cell": {"a": 4.863, "c": 7.907}, "sites": [["Ta", "4f", "1/3", "2/3", 0.0578], ["Fe", "2a", 0, 0, 0], ["Fe", "6h", 0.8307, 0.6614, 0.25]], "relaxed_in": "r²SCAN", "starting_structure": "a calculated one from the Materials Project"}, "ground_state": {"method": "r²SCAN", "program": "dft", "energy_above_hull_meV_per_atom": 0, "magnetic_order": "ferromagnetic"}, "notes_on_the_results": {"notes": ["Its heat of solution on Fe1 is −0.86 eV, counted from fcc Al (space group Fm-3m), so dissolving it gives off heat. That is for the growth of the host that favours the solute most, with a chemical potential, counted from the element at 0 K, of −0.05 eV for Fe, in equilibrium with solid Ta₆Fe₇ from the Materials Project. The heat would be −0.71 eV on Fe2 and −0.61 eV on Ta, in the growth that favours each. So those differences needn't be site preferences. The Al prefers the site of Fe1 to that of Ta by 0.36 eV where the host is grown poorest in Fe, and the site of Fe1 to that of Ta by 0.20 eV where it is poorest in Ta. At saturation the heat on Fe1 is 0.13 eV, with chemical potentials, counted from the elements at 0 K, of −0.95 eV for Al and 0.00 eV for Fe, in equilibrium with solid Ta₂Fe₃Al from our own calculations. That heat depends on how stable solid Ta₂Fe₃Al really is, for which only a predicted structure was used. The higher the heat at saturation, the less dissolves.", "With the Al on Fe1, relaxing moves the nearest atoms: 6 Fe by 0.02 Å outwards; 6 Ta by under 0.01 Å. The Al stays on the site, and as nearest neighbours has 6 Fe at 2.46 Å and 6 Ta at 2.85 Å. By the cell's stress and the host's bulk modulus, each atom of Al would swell the crystal by 0.3 Å³, or 2% of a mean atom's volume. The Al has next to no moment. It changes the crystal's net moment by −3.86 μB.", "On Fe2 the Al would change the volume by +1.0 Å³, has next to no moment, and has 6 Fe at 2.43 to 2.49 Å and 6 Ta at 2.84 to 2.87 Å. On Ta it would change the volume by −4.0 Å³, has a moment of 0.10 μB against the host's, and has 12 Fe at 2.83 Å and 4 Ta at 2.92 to 2.96 Å.", "No site between the atoms was calculated. Each cell was relaxed again after the Al had been pushed 0.3 Å off its place, so that no symmetry could hold it. That gained no more than 0.02 eV. A lower form may still have been missed. Zero-point motion and the entropy of vibrations are left out."]}, "run_times": {"this_property": ["Choice of a supercell: 2 s on 16 vCPUs (Intel Xeon).", "r²SCAN single point (12 atoms, 960 k-points, spin-polarised): 3.5 min on 16 vCPUs (Intel Xeon).", "r²SCAN single point, 5 runs (spin-polarised): from 2.0 min (12 atoms, 960 k-points) to 5.5 min (48 atoms, 240 k-points) on 16 vCPUs, summing to 17 min.", "r²SCAN relaxation in a fixed cell, 9 runs (48 atoms, 3×3×3 k-mesh, spin-polarised): from 55 s (4 steps) to 2.6 min (5 steps) on 16 vCPUs (AMD EPYC), summing to 15 min.", "Together these used 9.5 vCPU-hours.", "Its runs, timed or not, include those on the perfect crystal, but not any shared ones behind its elements' energies and its competing phases."]}}